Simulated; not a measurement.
{"series": "Ions by the loss of CO from M(SiH3)(CO)3, in the gas", "what_changes": "the central atom, M", "about": "These values are gathered from the members' own records, and the series may have further members that aren't given here. A pair of members is compared in the methods that have both. The methods disagree on it if two put it in opposite orders, each by more than any stated margin, and it's otherwise too close to tell if one is within that margin. Signs are counted likewise. A percentage is null where the mean size is within the margin. Agreement between methods doesn't show that they're right.", "quantities": [{"quantity": "the threshold at 0 K of dissociative ionisation, in eV", "methods_and_checks": ["A threshold is the least energy that an electron has to bring for the parts at rest, with no barrier or resonance calculated, and a negative one means that the step gives out energy. Single points in PySCF, in a triple-zeta basis with diffuse functions (quadruple zeta for CCSD(T)), on ωB97X-D3(BJ) structures, with a shared spin–orbit shift and, unless the value is vertical, zero-point energy. A member may never have been made. Each ion has the lowest form that any start reached. Other isomers weren't searched for, and may lie lower. The check that follows covers only the members that are marked as within it. On 16 measured thresholds of dissociative ionisation (of halomethanes, three hydrides and three carbonyls), ωB97M-V is off by a mean of 0.25 eV (2.1%), which passes the limit of 3% that was set beforehand, as do its trends."], "members": [{"member": "e⁻ + Co(SiH3)(CO)3 → Co(SiH3)(CO)2⁺ (rearranged) + CO + 2 e⁻", "note": "Co(SiH3)(CO)3 has 1 further Co–H contact at a bonding distance (1.79 Å). Co(SiH3)(CO)2⁺ has 1 new Co–H contact at a bonding distance (1.65 Å). So this value isn't comparable with an intact ion's. ωB97M-V is 0.99 eV from CCSD(T) for this value, so the main value is unsure. CCSD(T) is unsure, since its triples move it by 1.23 eV for this value. Its own record has more doubts.", "ωB97M-V": 8.15, "PBE0-D3(BJ)": 8.63, "r²SCAN-D4": 9.38, "B2GP-PLYP-D3(BJ)": 10.55, "CCSD(T)": 9.14}, {"member": "e⁻ + Rh(SiH3)(CO)3 → Rh(SiH3)(CO)2⁺ + CO + 2 e⁻", "ωB97M-V": 8.98, "PBE0-D3(BJ)": 9.34, "r²SCAN-D4": 9.57, "B2GP-PLYP-D3(BJ)": 9.48, "CCSD(T)": 9.24}, {"member": "e⁻ + Ir(SiH3)(CO)3 → Ir(SiH3)(CO)2⁺ + CO + 2 e⁻", "ωB97M-V": 9.52, "PBE0-D3(BJ)": 9.93, "r²SCAN-D4": 10.08, "B2GP-PLYP-D3(BJ)": 9.94, "CCSD(T)": 9.69}], "agreement": {"margin": 0.05, "all methods": {"on_each_member's_sign": {"agree": 3, "disagree": 0}, "on_each_pair's_order": {"agree": 1, "disagree": 2}}, "PBE0-D3(BJ) against ωB97M-V": {"on_each_member's_sign": {"agree": 3, "disagree": 0}, "on_each_pair's_order": {"agree": 3, "disagree": 0}, "mean_difference": 0.417, "mean_absolute_difference_as_percent_of_the_mean_size": 4.7, "mean_absolute_difference_in_changes_between_members_as_percent_of_their_mean_size": 8.8}, "r²SCAN-D4 against ωB97M-V": {"on_each_member's_sign": {"agree": 3, "disagree": 0}, "on_each_pair's_order": {"agree": 3, "disagree": 0}, "mean_difference": 0.793, "mean_absolute_difference_as_percent_of_the_mean_size": 8.9, "mean_absolute_difference_in_changes_between_members_as_percent_of_their_mean_size": 48.9}, "B2GP-PLYP-D3(BJ) against ωB97M-V": {"on_each_member's_sign": {"agree": 3, "disagree": 0}, "on_each_pair's_order": {"agree": 1, "disagree": 2}, "mean_difference": 1.11, "mean_absolute_difference_as_percent_of_the_mean_size": 12.5, "mean_absolute_difference_in_changes_between_members_as_percent_of_their_mean_size": 144.5}, "CCSD(T) against ωB97M-V": {"on_each_member's_sign": {"agree": 3, "disagree": 0}, "on_each_pair's_order": {"agree": 3, "disagree": 0}, "mean_difference": 0.473, "mean_absolute_difference_as_percent_of_the_mean_size": 5.3, "mean_absolute_difference_in_changes_between_members_as_percent_of_their_mean_size": 59.9}}}, {"quantity": "the threshold at 0 K of dissociative attachment, with the electron on what remains, in eV", "methods_and_checks": ["A threshold is the least energy that an electron has to bring for the parts at rest, with no barrier or resonance calculated, and a negative one means that the step gives out energy. Single points in PySCF, in a triple-zeta basis with diffuse functions (quadruple zeta for CCSD(T)), on ωB97X-D3(BJ) structures, with a shared spin–orbit shift and, unless the value is vertical, zero-point energy. A member may never have been made. Each ion has the lowest form that any start reached. Other isomers weren't searched for, and may lie lower. Thresholds of attachment aren't checked against measurements."], "members": [{"member": "e⁻ + Co(SiH3)(CO)3 → Co(SiH3)(CO)2⁻ + CO", "note": "Co(SiH3)(CO)3 has 1 further Co–H contact at a bonding distance (1.79 Å). ωB97M-V is 0.75 eV from CCSD(T) for this value, so the main value is unsure. CCSD(T) is unsure, since its triples move it by 0.72 eV for this value. Its own record has more doubts.", "ωB97M-V": -0.61, "PBE0-D3(BJ)": -0.44, "r²SCAN-D4": 0.0, "B2GP-PLYP-D3(BJ)": 2.11, "CCSD(T)": 0.14}, {"member": "e⁻ + Rh(SiH3)(CO)3 → Rh(SiH3)(CO)2⁻ + CO", "ωB97M-V": -0.24, "PBE0-D3(BJ)": -0.22, "r²SCAN-D4": -0.28, "B2GP-PLYP-D3(BJ)": -0.23, "CCSD(T)": -0.29}, {"member": "e⁻ + Ir(SiH3)(CO)3 → Ir(SiH3)(CO)2⁻ + CO", "ωB97M-V": -0.1, "PBE0-D3(BJ)": -0.04, "r²SCAN-D4": -0.14, "B2GP-PLYP-D3(BJ)": -0.1, "CCSD(T)": -0.21}], "agreement": {"margin": 0.05, "all methods": {"on_each_member's_sign": {"agree": 1, "disagree": 1, "too_close_to_tell": 1}, "on_each_pair's_order": {"agree": 1, "disagree": 2}}, "PBE0-D3(BJ) against ωB97M-V": {"on_each_member's_sign": {"agree": 2, "disagree": 0, "too_close_to_tell": 1}, "on_each_pair's_order": {"agree": 3, "disagree": 0}, "mean_difference": 0.0833, "mean_absolute_difference_as_percent_of_the_mean_size": 26.3, "mean_absolute_difference_in_changes_between_members_as_percent_of_their_mean_size": 29.4}, "r²SCAN-D4 against ωB97M-V": {"on_each_member's_sign": {"agree": 2, "disagree": 0, "too_close_to_tell": 1}, "on_each_pair's_order": {"agree": 1, "disagree": 2}, "mean_difference": 0.177, "mean_absolute_difference_as_percent_of_the_mean_size": 72.6, "mean_absolute_difference_in_changes_between_members_as_percent_of_their_mean_size": 127.5}, "B2GP-PLYP-D3(BJ) against ωB97M-V": {"on_each_member's_sign": {"agree": 2, "disagree": 1}, "on_each_pair's_order": {"agree": 1, "disagree": 2}, "mean_difference": 0.91, "mean_absolute_difference_as_percent_of_the_mean_size": 287.4, "mean_absolute_difference_in_changes_between_members_as_percent_of_their_mean_size": 533.3}, "CCSD(T) against ωB97M-V": {"on_each_member's_sign": {"agree": 2, "disagree": 1}, "on_each_pair's_order": {"agree": 1, "disagree": 2}, "mean_difference": 0.197, "mean_absolute_difference_as_percent_of_the_mean_size": 95.8, "mean_absolute_difference_in_changes_between_members_as_percent_of_their_mean_size": 168.6}}}]}